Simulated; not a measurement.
{"formula": "Rb2PuO4", "space_group": "I4/mmm", "property": "orbital make-up of the electronic states", "method": {"name": "r²SCAN+U (U = 1 eV on Pu), with Löwdin's projections of the states", "program": "dft", "known_error": "We haven't tested it with a U on an f shell, and without a U another choice of orbitals often changes a share by 10 to 60% of itself, and typically moves a centre by 0.1 eV, or by 0.3 for an early metal's d and 0.7 for a metal's p."}, "notes": ["The DFT code projects the states on free atoms' orbitals, made orthogonal by Löwdin's method, and our own script averages over energy, so counts and shares are approximate.", "A shell's centre is the mean energy of the middle 80% of its filled states, over all its element's atoms, and its marks are the means around their 10% and 90% points. Its count includes its share of the bonds, so a formally empty shell has one too.", "What a shell has below the lowest energy that is counted, as in the 2s bands of N, O and F, is left out, so its count can be short.", "Energies are from the valence-band top, and states are counted down to −12 eV, or −17 for Rb 4p. A shell may have gaps between its marks, so its centre is a mean and needn't be a level. Weight in a distant band can pull a mark far out, and the centre too.", "The U lowers the filled states of the shell that it acts on and raises the empty ones, so these figures depend on its size.", "In reality the 5f states of Pu are much changed by spin–orbit coupling and by correlation, which are left out, so their figures are only a rough guide.", "The shares of the highest filled and the lowest empty state are means over any states that are degenerate with them. Those within 0.3 eV can differ, since a flatter band nearby can outweigh that state.", "The rest of the states lies in shells that aren't named, such as most elements' outer s, or in no orbital, as between the atoms. Most metals' empty p shells aren't projected on, so their neighbours' counts and shares take in part of that weight.", "The d shell of Pu is wide enough to take in part of the neighbours' states, so its weight in the filled states can be too high.", "These states are calculated without spin–orbit coupling, which would split Rb 4p.", "The remaining notes are on the crystal's structure and ground state.", "r²SCAN+U can choose the wrong magnetic order, or give one to a crystal that really has none."], "caution": "The crystal's structure or ground state is in some doubt; see the notes after the results.", "values": {"filled_shells": {"Rb 4p": {"electrons_per_atom": 5.9, "centre_eV": -10.06, "lower_mark_eV": -10.2, "upper_mark_eV": -9.9}, "Pu 6d": {"electrons_per_atom": 1.7, "centre_eV": -3.56, "lower_mark_eV": -6.3, "upper_mark_eV": -2.4}, "Pu 5f": {"electrons_per_atom": 4.7, "centre_eV": -2.17, "lower_mark_eV": -3.3, "upper_mark_eV": -0.6}, "O 2p": {"electrons_per_atom": 4.7, "centre_eV": -2.56, "lower_mark_eV": -4.0, "upper_mark_eV": -0.9}}, "shares_within_0.3_eV_of_the_valence_band_top_percent": {"O 2p": 49, "Pu 5f": 46, "Pu 6d": 1, "the rest": 4}, "shares_within_0.3_eV_of_the_conduction_band_bottom_percent": {"Pu 5f": 85, "O 2p": 12, "Pu 6d": 1, "the rest": 3}, "shares_of_the_highest_filled_state_percent": {"O 2p": 54, "Pu 5f": 40, "the rest": 6}, "shares_of_the_lowest_empty_state_percent": {"Pu 5f": 93, "O 2p": 5, "the rest": 3}}, "structure": {"cell": {"a": 4.361, "c": 13.718}, "sites": [["Rb", "4e", 0, 0, 0.3509], ["Pu", "2a", 0, 0, 0], ["O", "4c", 0, 0.5, 0], ["O", "4e", 0, 0, 0.137]], "relaxed_in": "r²SCAN+U (U = 1 eV on Pu)", "starting_structure": "a calculated one from the Materials Project"}, "ground_state": {"method": "r²SCAN+U", "program": "dft", "energy_above_hull_meV_per_atom": 0, "magnetic_order": "antiferromagnetic"}, "notes_on_the_results": {"notes": ["The highest energy at which Rb 4p holds most of the states is −9.86 eV, and the next band begins 5.40 eV above that.", "The remaining notes are on the crystal's structure and ground state.", "The ground state's moments on plutonium are the spins alone, without the orbital moments that spin–orbit coupling brings. The real moments on plutonium, and their order, may be quite different, or they may vanish.", "An order of the f orbitals strains the crystal by up to 0.3% and shifts atoms by up to 0.03 Å, which is averaged out in the structure that is given.", "The electrons with a U may settle in several states, and this is the lowest that a search found in this cell."]}, "run_times": {"this_property": ["r²SCAN+U single point with density of states (14 atoms, 100 k-points, 900-point k-mesh for the density of states, spin-polarised): 62 s on 16 vCPUs (AMD EPYC)."]}}